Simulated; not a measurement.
{"formula": "Cs3Tb3NpS8", "space_group": "R-3m", "property": "band gap", "method": {"name": "HSE06, without phonons or spin–orbit coupling", "program": "our DFT code", "known_error": "We have no test on such magnets, and in our tests on four magnetic dioxides of actinides HSE06 missed the measured gap by 0.3 eV on average."}, "notes": ["Whether the gap is direct is judged in the zone of the magnetic cell, which is twice as large as the crystal's primitive cell and folds its bands.", "Real 4f levels can lie within the gap, and absorb light below it.", "Spin–orbit coupling, which is left out, splits a partly filled f shell, and may change this gap markedly.", "The remaining notes are on the crystal's structure and ground state.", "Tb is calculated as trivalent, with its 4f electrons held in the core, so their moment and levels are left out. Its PAW file is pslibrary's, regenerated with an added f projector that was set by agreement with VASP.", "A partly filled 5f shell has several states in r²SCAN, and a calculation can end in one that is up to 0.1 eV per atom above the lowest, with another gap and another ranking of the magnetic orders.", "The ground state's moments on neptunium are the spins alone, without the orbital moments that spin–orbit coupling brings. The real moments on neptunium, and their order, may be quite different, or they may vanish.", "r²SCAN puts the filled 5f levels of neptunium too high and the empty ones too low, so the real gap may be much wider than r²SCAN's.", "The ground state's values with spin–orbit coupling are our DFT code's without it, plus the changes that VASP finds in r²SCAN, since our DFT code can't add it with our PAW files that hold 4f electrons in the core.", "r²SCAN+rVV10 can choose the wrong magnetic order, or give one to a crystal that really has none."], "caution": "The crystal's structure or ground state is in some doubt; see the notes after the results.", "values": {"band_gap_eV": 2.91, "gap_type": "indirect, but nearly direct", "least_direct_gap_eV": 2.92, "band_gap_with_spin_orbit_eV": null}, "structure": {"cell": {"a": 8.056, "c": 24.466}, "sites": [["Cs", "9d", 0.5, 0, 0.5], ["Tb", "9e", 0.5, 0, 0], ["Np", "3a", 0, 0, 0], ["S", "6c", 0, 0, 0.2729], ["S", "18h", 0.1637, 0.8363, 0.0601]], "relaxed_in": "r²SCAN+rVV10", "starting_structure": "a calculated one from the Alexandria database"}, "ground_state": {"method": "r²SCAN+rVV10", "program": "our DFT code", "energy_above_hull_meV_per_atom": 11, "band_gap_eV": 1.12, "band_gap_with_spin_orbit_eV": 1.27, "magnetic_order_without_4f_moments": "antiferromagnetic"}, "notes_on_the_results": {"notes": ["HSE06 with spin–orbit coupling isn't set up here for magnets. The change that the coupling makes in VASP's r²SCAN would leave a gap of 3.07 eV, but what it does to this partly filled shell there needn't hold in HSE06.", "The remaining notes are on the crystal's structure and ground state.", "The spins lie 8.1 Å or more apart and hardly couple, so they would be paramagnetic at all but the lowest temperatures.", "The ground state's band edges weren't searched for again with spin–orbit coupling, so its gap with that may be too wide."]}, "run_times": {"this_property": ["Our DFT code, HSE06 single point with band energies, 2 runs (30 atoms, 9 k-points, bands at 6 k-points, spin-polarised): 19 min each on 32 vCPUs (Intel Xeon).", "Our DFT code, PBEsol+U single point, 2 runs (30 atoms, 4 k-points, spin-polarised): 32 to 71 s each on 4 vCPUs (Intel Xeon).", "Our DFT code, PBEsol+U search for the lowest filling of the orbitals (30 atoms, 4 k-points, spin-polarised, light settings): 3.9 min on 4 vCPUs (Intel Xeon).", "Together these used 21 vCPU-hours."]}}